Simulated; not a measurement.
{"formula": "Ca2CuGe3", "space_group": "P6/mmm", "property": "orbital make-up of the electronic states", "method": {"name": "r²SCAN, with Löwdin's projections of the states", "program": "our DFT code", "known_error": "In our tests on 61 crystals, our DFT code and VASP agreed within 0.05 eV on a centre and 1 point on a share nine times in ten, but another choice of orbitals often changes a share by 10 to 60% of itself, and typically moves a centre by 0.1 eV, or by 0.3 for an early metal's d and 0.7 for a metal's p."}, "notes": ["Our DFT code projects the states on free atoms' orbitals, made orthogonal by Löwdin's method, and our own script averages over energy, so counts and shares are approximate.", "A shell's centre is the mean energy of the middle 80% of its filled states, over all its element's atoms, and its marks are the means around their 10% and 90% points. Its count includes its share of the bonds, so a formally empty shell has one too.", "Energies are from the Fermi level, and states are counted down to −12 eV, or −17 for Ge 4s and Ge 4p. A shell may have gaps between its marks, so its centre is a mean and needn't be a level. Weight in a distant band can pull a mark far out, and the centre too.", "Densities of states are of both spins, and are converged to about 5%, except beside narrow peaks and in dips. Those at the Fermi level are averaged over about 0.1 eV, so beside a steep edge they take in its tail.", "The rest of the states lies in shells that aren't named, such as most elements' outer s, or in no orbital, as between the atoms. Most metals' empty p shells aren't projected on, so their neighbours' counts and shares take in part of that weight.", "The empty d shell of Ca is projected on for the shares, and not for the counts.", "The d shell of Ca is wide enough to take in part of the neighbours' states, so its weight at the Fermi level can be too high."], "values": {"filled_shells": {"Cu 3d": {"electrons_per_atom": 9.8, "centre_eV": -3.59, "lower_mark_eV": -4.3, "upper_mark_eV": -2.7}, "Ge 4s": {"electrons_per_atom": 1.5, "centre_eV": -9.11, "lower_mark_eV": -11.4, "upper_mark_eV": -4.2}, "Ge 4p": {"electrons_per_atom": 3.5, "centre_eV": -3.05, "lower_mark_eV": -7.1, "upper_mark_eV": -0.9}}, "states_at_the_fermi_level_per_eV_per_atom": 0.26, "mean_states_per_eV_per_atom_in_ranges_from_the_fermi_level": {"−1.5 to 0 eV": 0.32, "−0.3 to 0 eV": 0.3, "0 to 0.3 eV": 0.23, "0 to 1.5 eV": 0.34}, "shares_at_the_fermi_level_percent": {"Ge 4p": 43, "Ca 3d": 40, "Cu 3d": 4, "Ge 4s": 2, "the rest": 11}, "states_at_the_fermi_level_per_eV_per_atom_of_its_element": {"Ca 3d": 0.31, "Cu 3d": 0.059, "Ge 4s": 0.01, "Ge 4p": 0.22}}, "structure": {"cell": {"a": 8.266, "c": 4.348}, "sites": [["Ca", "1a", 0, 0, 0], ["Ca", "3f", 0.5, 0, 0], ["Cu", "2d", "1/3", "2/3", 0.5], ["Ge", "6m", 0.1711, 0.3422, 0.5]], "relaxed_in": "r²SCAN", "starting_structure": "a calculated one, made by putting other elements into a structure from the Materials Project or the Crystallography Open Database and relaxing it with the learned potential PET-OMat"}, "ground_state": {"method": "r²SCAN", "program": "our DFT code", "energy_above_hull_meV_per_atom": 10, "magnetic_order": "none"}, "notes_on_the_results": {"notes": ["Within 1.5 eV of the Fermi level the density of states, per eV and atom and averaged over about 0.1 eV, is highest (0.52) at −1.35 eV. Within 1.5 eV of the Fermi level it is lowest (0.22) at −0.55 eV.", "The remaining notes are on the crystal's structure and ground state.", "The crystal lies 10 meV per atom above another structure of this formula, one from Alexandria in space group Fmmm."]}, "run_times": {"this_property": ["Our DFT code, r²SCAN single point with density of states, 2 runs (12 atoms, 200 k-points, 1,215-point k-mesh for the density of states): 16 to 22 s each on 16 vCPUs (AMD EPYC).", "Of these, the runs added for the analysis of the shells (methods run: r²SCAN) used 5.9 vCPU-minutes.", "Of these, the runs added for the analysis of the Fermi level (methods run: r²SCAN) used 4.3 vCPU-minutes.", "A calculation may also rest on runs that weren't added for it."]}}